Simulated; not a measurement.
{"formula": "C32H34Cl4O6W2", "space_group": "P-1", "property": "effective masses", "method": {"name": "r²SCAN+rVV10 without spin–orbit coupling or phonons, as the bare bands' conductivity masses, averaged over each edge's carriers at 300 K", "program": "The DFT code and BoltzTraP2 26.3.1"}, "notes": ["A carrier's mass is the harmonic mean over directions.", "The distance to the next band is the least at one k-point, among the states within 0.1 eV of the edge.", "A density-of-states mass gives the effective density of states at 300 K, and can lie under the conductivity mass where a band isn't parabolic.", "Values are capped at 50 mₑ. A heavier mass is only rough, and the interpolation's noise can make it far too light.", "Coordinates of k are in the reciprocal axes of the conventional cell.", "The remaining notes are on the crystal's structure and ground state.", "In a crystal of molecules, the gap in r²SCAN+rVV10 was typically 35 to 45% narrower than by G₀W₀ in our tests."], "values": {"electron_mass_mₑ": 23, "electron_masses_by_direction_mₑ": {"along a": 8.2, "at 17° from b": "over 50", "at 16° from the normal to the ab plane": "over 50"}, "electron_density_of_states_mass_mₑ": 9.8, "effective_density_of_conduction_states_at_300_K_per_cm3": 7.7e+20, "conduction_bottom_at": "zone-boundary point k = (0.5, 0.5, 0.5)", "distance_to_the_next_conduction_band_eV": 0.18, "hole_mass_mₑ": "over 50", "hole_masses_by_direction_mₑ": {"along a": 34, "at 12° from [011]": "over 50", "at 10° from [01−1]": "over 50"}, "hole_density_of_states_mass_mₑ": 13, "effective_density_of_valence_states_at_300_K_per_cm3": 1.1e+21, "valence_top_at": "zone-boundary point k = (0, 0, 0.5)", "distance_to_the_next_valence_band_eV": 0.07}, "structure": {"cell": {"a": 6.549, "b": 11.34, "c": 11.475, "alpha": 88.45, "beta": 84.5, "gamma": 85.25}, "sites": [["W", "2i", 0.0946, 0.2522, 0.2229], ["H", "2i", -0.0286, 0.1109, 0.7802], ["H", "2i", 0.1415, 0.7526, 0.1558], ["H", "2i", 0.1851, 0.3658, 0.4993], ["H", "2i", 0.252, 0.4873, 0.4083], ["H", "2i", 0.2031, 0.1603, 0.5108], ["H", "2i", 0.2989, 0.0304, 0.4366], ["H", "2i", 0.3139, 0.5385, 0.2194], ["H", "2i", 0.3327, 0.8055, 0.9898], ["H", "2i", 0.3752, 0.484, 0.077], ["H", "2i", 0.3584, 0.9933, 0.828], ["H", "2i", 0.4333, 0.9592, 0.2658], ["H", "2i", 0.4419, 0.4021, 0.4794], ["H", "2i", 0.4997, 0.3183, 0.9737], ["H", "2i", 0.3998, -0.0016, 0.1179], ["H", "2i", 0.4141, 0.1743, 0.9781], ["H", "2i", 0.4273, 0.5015, 0.8306], ["H", "2i", 0.4684, 0.1175, 0.5], ["C", "2i", 0.0139, 0.0432, 0.0371], ["C", "2i", 0.051, 0.7935, 0.2303], ["C", "2i", 0.0308, 0.6623, 0.9093], ["C", "2i", 0.042, 0.121, 0.1056], ["C", "2i", 0.0909, 0.8538, 0.6862], ["C", "2i", 0.0998, 0.6282, 0.6915], ["C", "2i", 0.3026, 0.3974, 0.435], ["C", "2i", 0.3307, 0.1209, 0.4528], ["C", "2i", 0.3457, 0.3173, 0.3331], ["C", "2i", 0.3616, 0.1908, 0.3417], ["C", "2i", 0.3949, 0.3513, 0.2129], ["C", "2i", 0.4146, 0.4747, 0.167], ["C", "2i", 0.4203, 0.146, 0.2273], ["C", "2i", 0.4379, 0.2451, 0.1469], ["C", "2i", 0.4752, 0.0204, 0.1944], ["C", "2i", 0.5079, 0.233, 0.0198], ["O", "2i", 0.0962, 0.6144, 0.9893], ["O", "2i", 0.1835, 0.9217, 0.6318], ["O", "2i", 0.2157, 0.5604, 0.6422], ["Cl", "2i", 0.1878, 0.7614, 0.3566], ["Cl", "2i", 0.1924, 0.2654, 0.7556]], "relaxed_in": "r²SCAN+rVV10", "starting_structure": "a measured one from the Crystallography Open Database"}, "ground_state": {"method": "r²SCAN+rVV10", "program": "dft", "energy_above_hull_meV_per_atom": 262, "magnetic_order": "none"}, "notes_on_the_results": {"notes": ["Electrons, whose edge lies at the zone-boundary point k = (0.5, 0.5, 0.5): 8.18 mₑ along a, 200 at 17° from b and 1100 at 16° from the normal to the ab plane, with a harmonic mean of 23.4. Their density-of-states mass, with all bands and valleys, is 9.83 mₑ. At the edge's own wavevector, the next band lies 0.27 eV higher. Among the states within 0.1 eV of the edge, that vertical distance falls to about 0.18 eV.", "Holes, whose edge lies at the zone-boundary point k = (0, 0, 0.5): 33.9 mₑ along a, 750 at 12° from [011] and 1200 at 10° from [01−1], with a harmonic mean of 95. Their density-of-states mass, with all bands and valleys, is 12.8 mₑ. At the edge's own wavevector, the next band lies 0.18 eV lower. Among the states within 0.1 eV of the edge, that vertical distance falls to about 0.07 eV."], "on_the_method": {"known_error": "We have no test on crystals of molecules or on bands as narrow as its electrons' and holes', whose masses depend strongly on the functional, and whose real carriers often hop as small polarons."}}, "run_times": {"this_property": ["r²SCAN+rVV10 single point with band energies, 4 runs (78 atoms, 12 k-points): from 15 s (bands at 37 k-points) to 2.6 min (bands at 320 k-points) on 16 vCPUs, summing to 6.8 min.", "BoltzTraP2, band interpolation and Boltzmann transport (78 atoms, 6 bands, 82 irreducible k-points): 3 s on 4 vCPUs (AMD EPYC).", "Together these used 1.8 vCPU-hours."]}}